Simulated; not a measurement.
{"formula": "MgCdTe2", "space_group": "P-4m2", "property": "relaxed structure and formation energy", "method": {"name": "r²SCAN+rVV10", "program": "dft", "known_error": "On compounds with a large volume per atom in our tests, it missed measured formation enthalpies by 0.06 eV per atom and volumes by 1.7% on average. Its competing phases and elements may have used any of our builds. Put on one zero, their energies agreed within 0.13 meV per atom in nine of ten, but about one magnetic run in fifty ended in another state."}, "notes": ["A learned potential took the relaxation's first steps, and DFT finished it. No distortion of lower symmetry was looked for, except any that an order of spins or orbitals brings, so the crystal may be unstable against one.", "The values with spin–orbit coupling rest on a further run, with no atom moved. All the others leave it out.", "The hull is built from a list of measured and predicted phases of these elements, in the same method. Most of those were relaxed by a learned potential and then loosely by DFT, which in a few left the potential's cell as it was.", "The formation energy is relative to hcp Mg, hcp Cd and trigonal Te.", "The relaxed crystal is itself among the listed phases, one from the Materials Project.", "The gap in r²SCAN+rVV10 is typically 20 to 30% too narrow, by our tests.", "With spin–orbit coupling a gap in r²SCAN+rVV10 is usually too narrow, so it needn't be nearer the real one than the gap without."], "values": {"formation_energy_eV_per_atom": -0.77, "energy_above_hull_meV_per_atom": 3, "cohesive_energy_eV_per_atom": 2.81, "band_gap_eV": 2.01, "gap_is_direct": true, "least_direct_gap_eV": 2.01, "density_g_per_cm3": 4.79, "volume_Å3_per_atom": 33.97, "magnetic_order": "none", "formation_energy_with_spin_orbit_eV_per_atom": -0.762, "band_gap_with_spin_orbit_eV": 1.76, "least_direct_gap_with_spin_orbit_eV": 1.76, "dimensions_of_bonding": 3, "is_polar": false, "nearest_neighbours_Å": {"Mg–Te": 2.78, "Cd–Te": 2.83}, "neighbours": {"Mg": "4 Te at 2.78 Å [MgTe₄ tetrahedron]", "Cd": "4 Te at 2.83 Å [CdTe₄ tetrahedron]", "Te": "2 Mg at 2.78 Å and 2 Cd at 2.83 Å"}, "lowest_mixture_of_other_formulas": [{"formula": "CdTe", "space_group": "F-43m", "share_of_atoms": 0.5, "formation_energy_eV_per_atom": -0.517, "structure_is_from": "the Materials Project"}, {"formula": "MgTe", "space_group": "P6_3mc", "share_of_atoms": 0.5, "formation_energy_eV_per_atom": -1.029, "structure_is_from": "the Materials Project"}], "energy_above_that_mixture_meV_per_atom": 3}, "structure": {"cell": {"a": 4.589, "c": 6.454}, "sites": [["Mg", "1a", 0, 0, 0], ["Cd", "1c", 0.5, 0.5, 0.5], ["Te", "2g", 0, 0.5, 0.2445]], "relaxed_in": "r²SCAN+rVV10", "before_relaxation": {"source": "a calculated one from the Materials Project", "space_group": "P-4m2", "cell": {"a": 4.614, "c": 6.49}, "sites": [["Mg", "1a", 0, 0, 0], ["Cd", "1c", 0.5, 0.5, 0.5], ["Te", "2g", 0, 0.5, 0.2446]]}}, "notes_on_the_results": {"notes": ["Through its 4 Te, Mg shares corners with 4 Mg (Mg–Te–Mg 111°) and 8 Cd. Through its 4 Te, Cd shares corners with 8 Mg and 4 Cd (Cd–Te–Cd 109°).", "Another structure of this formula, one from the Materials Project in space group R3m, is level with the crystal, and has nearly the same volume.", "No moments survive from a start with parallel spins.", "The band gap is direct, at Γ."]}, "run_times": {"relaxation_and_ground_state": ["The learned potential PET-MAD, first guess at the structure, which DFT may not use (4 atoms): 21 s on 4 vCPUs (Intel Xeon).", "r²SCAN+rVV10 single point, 3 runs (4 atoms): from 7 s (75 k-points) to 26 s (256 k-points) on 4 vCPUs, summing to 41 s.", "r²SCAN+rVV10 relaxation (4 atoms, 64 k-points, 5 steps): 6 s on 4 vCPUs (AMD EPYC 9R45).", "r²SCAN+rVV10 single point with band energies, 2 runs (4 atoms, 64 k-points): 4 s (bands at 3 k-points) and 10 s (bands at 66 k-points) on 4 vCPUs.", "r²SCAN+rVV10+SOC single point with band energies, 2 runs (4 atoms, 75 k-points): 12 s (with a search for the band edges over many further k-points) and 16 s (bands at 9 k-points) on 4 vCPUs (Intel Xeon Platinum 8488C).", "Together these used 7.3 vCPU-minutes."]}}